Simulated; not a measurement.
{"formula": "C5H10N2O2", "space_group": "P2_1/c", "property": "Bader charges", "method": {"name": "r²SCAN+rVV10, with Bader's analysis of the density", "program": "our DFT code", "known_error": "In our tests on over 100 crystals, our DFT code's and VASP's mean charges of an element differed by 0.01 e in the median, and by about 0.3 e at most, in perchlorates, where our DFT code's match a calculation with all the electrons."}, "notes": ["Sites are numbered by element in the order of the structure's list, and are given only where an element's atoms differ by 0.05 e or more.", "A Bader charge is not an oxidation state: in a salt it's usually smaller, and in an alloy it also counts how the atoms share the space.", "Our own script averages the atoms' charges, and gives any maximum of the density on a bond between two like atoms of a non-metal or metalloid to those atoms.", "The remaining notes are on the crystal's structure and ground state.", "In a crystal of molecules, the gap in r²SCAN+rVV10 was typically 35 to 45% narrower than by G₀W₀ in our tests."], "values": {"mean_charges_e": {"C": 0.62, "H": 0.22, "O": -1.27, "N": -1.36}, "charges_of_unlike_sites_e": {"C1": -0.02, "C2": 0.04, "C3": 1.54, "C4": 0.0, "C5": 1.55, "H1": 0.0, "H2": 0.01, "H3": 0.5, "H4": 0.03, "H5": 0.5, "H6": 0.02, "H7": 0.01, "H8": 0.51, "H9": 0.06, "H10": 0.5}, "mean_basin_volumes_Å3": {"C": 7.2, "H": 5.2, "O": 16.3, "N": 18.1}}, "structure": {"cell": {"a": 6.384, "b": 9.417, "c": 11.885, "beta": 114.98}, "sites": [["C", "4e", -0.0005, 0.032, 0.1934], ["C", "4e", 0.2402, 0.5014, 0.7918], ["C", "4e", 0.3333, 0.5506, 0.1277], ["C", "4e", 0.426, 0.0846, 0.2727], ["C", "4e", 0.4299, 0.0474, 0.1488], ["H", "4e", 0.0158, 0.509, 0.4], ["H", "4e", 0.044, 0.644, 0.3042], ["H", "4e", 0.0319, 0.6396, 0.0101], ["H", "4e", 0.1296, 0.0319, 0.7923], ["H", "4e", 0.2562, 0.7614, 0.0953], ["H", "4e", 0.2505, 0.0219, 0.3842], ["H", "4e", 0.2781, 0.6143, 0.7899], ["H", "4e", 0.4086, 0.257, 0.0986], ["H", "4e", 0.3938, 0.1985, 0.2746], ["H", "4e", 0.4562, 0.1328, -0.0006], ["O", "4e", 0.2707, 0.0745, 0.5995], ["O", "4e", 0.4384, 0.5789, 0.6201], ["N", "4e", 0.1952, 0.6603, 0.0754], ["N", "4e", 0.4313, 0.155, 0.0771]], "relaxed_in": "r²SCAN+rVV10", "starting_structure": "a measured one from the Crystallography Open Database"}, "ground_state": {"method": "r²SCAN+rVV10", "program": "our DFT code", "energy_above_hull_meV_per_atom": 77, "magnetic_order": "none"}, "notes_on_the_results": {"notes": ["The basins leave out 3% of the cell, where the density is under 0.001 electrons per bohr³.", "The remaining notes are on the crystal's structure and ground state.", "Its volume ends 5% smaller than in the measured structure from which it began. The calculation leaves out thermal and zero-point expansion."]}, "run_times": {"this_property": ["Our DFT code, r²SCAN+rVV10 single point with Bader charges (76 atoms, 60 k-points): 39 s on 16 vCPUs (AMD EPYC)."]}}